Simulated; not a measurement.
{"formula": "Rb5N2I4", "space_group": "P2/m", "property": "orbital make-up of the electronic states", "method": {"name": "r²SCAN+rVV10, with Löwdin's projections of the states", "program": "our DFT code", "known_error": "In our tests on 61 crystals, our DFT code and VASP agreed within 0.05 eV on a centre and 1 point on a share nine times in ten, but another choice of orbitals often changes a share by 10 to 60% of itself, and typically moves a centre by 0.1 eV, or by 0.3 for an early metal's d and 0.7 for a metal's p."}, "notes": ["Our DFT code projects the states on free atoms' orbitals, made orthogonal by Löwdin's method, and our own script averages over energy, so counts and shares are approximate.", "A shell's centre is the mean energy of the middle 80% of its filled states, over all its element's atoms, and its marks are the means around their 10% and 90% points. Its count includes its share of the bonds, so a formally empty shell has one too.", "What a shell has below the lowest energy that is counted, as in the 2s bands of N, O and F, is left out, so its count can be short.", "Energies are from the valence-band top, and states are counted down to −12 eV, or −17 for Rb 4p. A shell may have gaps between its marks, so its centre is a mean and needn't be a level. Weight in a distant band can pull a mark far out, and the centre too.", "The shares of the highest filled and the lowest empty state are means over any states that are degenerate with them. Those within 0.3 eV can differ, since a flatter band nearby can outweigh that state.", "The rest of the states lies in shells that aren't named, such as most elements' outer s, or in no orbital, as between the atoms. Most metals' empty p shells aren't projected on, so their neighbours' counts and shares take in part of that weight.", "These states are calculated without spin–orbit coupling, which would split I 5p and Rb 4p.", "The remaining notes are on the crystal's structure and ground state.", "r²SCAN+rVV10 can choose the wrong magnetic order, or give one to a crystal that really has none."], "caution": "The crystal's structure or ground state is in some doubt; see the notes after the results.", "structure": {"cell": {"a": 9.519, "b": 4.46, "c": 9.88, "beta": 91.85}, "sites": [["Rb", "1a", 0, 0, 0], ["Rb", "2m", 0.2042, 0, 0.4077], ["Rb", "2m", 0.3917, 0, 0.8241], ["N", "2m", 0.4824, 0, 0.5561], ["I", "2n", 0.1076, 0.5, 0.7005], ["I", "2n", 0.3009, 0.5, 0.1178]], "relaxed_in": "r²SCAN+rVV10", "starting_structure": "a calculated one from the Alexandria database"}, "values": {"filled_shells": {"Rb 4p": {"electrons_per_atom": 6.0, "centre_eV": -13.22, "lower_mark_eV": -13.5, "upper_mark_eV": -13.0}, "N 2p": {"electrons_per_atom": 3.4, "centre_eV": -6.78, "lower_mark_eV": -9.0, "upper_mark_eV": -1.9}, "I 5p": {"electrons_per_atom": 5.7, "centre_eV": -4.23, "lower_mark_eV": -4.8, "upper_mark_eV": -3.7}}, "shares_within_0.3_eV_of_the_valence_band_top_percent": {"N 2p": 86, "the rest": 13}, "shares_within_0.3_eV_of_the_conduction_band_bottom_percent": {"N 2p": 81, "I 5p": 1, "the rest": 18}, "shares_of_the_highest_filled_state_percent": {"N 2p": 88, "I 5p": 1, "the rest": 12}, "shares_of_the_lowest_empty_state_percent": {"N 2p": 81, "the rest": 19}, "other_spins_edge_below_the_valence_band_top_eV": 3.43, "other_spins_edge_above_the_conduction_band_bottom_eV": 0.24, "top_and_bottom_have_opposite_spins": false}, "ground_state": {"method": "r²SCAN+rVV10", "program": "our DFT code", "energy_above_hull_meV_per_atom": 24, "magnetic_order": "ferromagnetic", "kind_of_order_is_decided_in_this_method": false}, "notes_on_the_results": {"notes": ["The highest energy at which Rb 4p holds most of the states is −12.92 eV, and the next band begins 1.95 eV above that.", "The remaining notes are on the crystal's structure and ground state.", "The magnetic order is undecided, since a rougher run with opposed spins, which are slight within the atomic spheres, ended near or below parallel spins and wasn't followed up.", "Where a spin is spread over several atoms, as here, the gap in r²SCAN+rVV10 was typically about half of HSE06's in our tests."]}, "run_times": {"this_property": ["Our DFT code, r²SCAN+rVV10 single point with density of states (11 atoms, 63 k-points, 468-point k-mesh for the density of states, spin-polarised): 86 s on 16 vCPUs (Intel Xeon)."]}}